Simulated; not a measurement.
{"formula": "AlO(OH)", "space_group": "Pmn2_1", "property": "relaxed structure and ground state", "method": {"name": "AM05", "program": "VASP 6.6.1", "in_general": "The crystal is relaxed with density functional theory in VASP, a plane-wave PAW code, using AM05, a GGA functional, with spin. DFT starts from a learned potential's guess (PET-MAD or PET-OMat) where that lies near the starting structure, and from the starting structure too where the guess goes far. A few collinear magnetic orders are tried wherever a moment survives, and the relaxation keeps the starting symmetry unless such an order lowers it. All this is at 0 K, for perfectly ordered crystals, without zero-point energy, spin–orbit coupling, a Hubbard U or long-range dispersion forces. VASP gives the energies, forces and stresses, and our own optimiser moves the atoms and the cell, with the stress corrected for the finite cutoff."}, "values": {"volume_Å3_per_atom": 7.03, "density_g_per_cm3": 3.54, "band_gap_eV": 6.07, "least_direct_gap_eV": 6.07, "magnetic_order": "none"}, "structure": {"cell": {"a": 2.842, "b": 4.198, "c": 4.714}, "sites": [["Al", "2a", 0, 0.2318, 0], ["O", "2a", 0, 0.0064, 0.3468], ["O", "2a", 0, 0.495, 0.6446], ["H", "2a", 0, 0.2877, 0.512]], "relaxed_in": "AM05", "starting_structure": "a measured one from the Crystallography Open Database", "before_relaxation": {"space_group": "Pmn2_1", "cell": {"a": 2.832, "b": 4.224, "c": 4.712}, "sites": [["Al", "2a", 0, 0.2251, 0], ["O", "2a", 0, 0.0013, 0.344], ["O", "2a", 0, 0.5008, 0.647], ["H", "2a", 0, 0.3002, 0.5166]]}}, "measured": ["Measured at an unlisted temperature: a = 2.832 Å, b = 4.224 Å and c = 4.712 Å (Komatsu et al., Physics and Chemistry of Minerals 38, 727, 2011; COD 1544547). That crystal was made under high pressure. The relaxed volume is 0.2% smaller. In the measured cell, the relaxed fractional coordinates put every atom within 0.06 Å of its measured place."], "notes_on_the_results": {"notes": ["Relaxed AlO(OH): space group Pmn2_1, 8 atoms in the primitive cell, 7.03 Å³ per atom, 3.54 g/cm³", "Neighbours: Al has 6 O at 1.88 to 2.01 Å [AlO₆ octahedron, angles 84 to 98°]. O1 has 1 H at 1.41 Å and 3 Al (2 at 1.88 and 1 at 1.89 Å). O2 has 1 H at 1.07 Å and 3 Al (2 at 1.95 and 1 at 2.01 Å). H has 2 O at 1.07 and 1.41 Å (178° apart). The shortest Al–Al distance is 2.84 Å.", "Elemental O couldn't be calculated in AM05, so there is no formation energy.", "Magnetism: no moments survive from a start with parallel spins.", "Band gap (AM05): 6.07 eV, direct, at Γ."]}, "run_times": {"this_calculation": ["VASP, AM05 single point, 2 runs (8 atoms): 13 s (350 k-points) and 16 s (90 k-points, spin-polarised, light settings) on 16 vCPUs.", "The learned potential PET-OMat, finite-difference Hessian to precondition DFT's relaxation (8 atoms): 12 s on 4 vCPUs (AMD EPYC).", "VASP, AM05 relaxation (8 atoms, 90 k-points, 5 steps): 25 s on 16 vCPUs (Intel Xeon).", "VASP, AM05 single point with band energies (8 atoms, 160 k-points, bands at 180 k-points): 22 s on 16 vCPUs (Intel Xeon).", "Together these used 21 vCPU-minutes."]}}